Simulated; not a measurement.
{"title": "The residual resistivity of Al3Sc (L12) with Hf on sites of Sc, 12.0 for each 100 of all its sites, which is 48% of its Sc sites", "composition, at.%": {"Sc": 13.0, "Al": 75.0, "Hf": 12.0}, "the perfect crystal": "Al3Sc (L12), Pm-3m (221)", "series": ["The residual resistivity of Al3Sc (L12) with Hf on sites of Sc", "The residual resistivity of Al3Sc (L12) with defects, about 12 for each 100 of all the crystal's sites", "The residual resistivity of aluminides with Hf on sites of the other element, about 12 for each 100 of all the crystal's sites"], "method": "The Kubo–Greenwood formula, summed by our own script on the levels and velocities of plane-wave PAW DFT in VASP 6.6.1, in r²SCAN, PBEsol and LDA, all on structures that PBEsol relaxed at 400 eV on 2×2×2 k-points. Each method has one self-consistent run on each cell, on 8 other inequivalent k-points, at 400 eV, with a Gaussian smearing of 0.1 eV and the PBE PAW datasets Al, Sc_sv and Hf_pv. The runs have no spin, and no moments were tried. A periodic cell conducts perfectly by itself, so each one's conductivity, as a mean over directions, was summed with an added scattering rate η of 0.1 to 0.5 eV (a Lorentzian's half width), and fitted to 1/(ρ + aη) + cη. The result is the cells' mean ρ, and the extrapolation is our own. The atoms are at rest, so it leaves out phonons, as well as grain boundaries, surfaces, spin–orbit coupling and localisation beyond the cell.", "structures found by": "Three supercells of different shapes each had 52 Sc and 156 Al sites. In each, 25 random Sc atoms were replaced by Hf. Each cell was shaken and relaxed on the learned potential PET-MAD, and PBEsol then relaxed its atoms and its cell. The disorder is frozen in, and wasn't annealed. We didn't calculate whether the crystal would hold so much, or would hold it in this form, so a real film may instead have other defects, clusters or a second phase.", "our tests": "We compared about 680 of our results with about 3 defects for each 100 sites, in PBEsol, with the dilute limit by another method and program, which they needn't match exactly. In hosts with ample carriers, about 530 defects with no spin gave a median of 0.99 times that limit, with four fifths between 0.78 and 1.22 times, and all between 0.3 and 2.5. Another 70 weak scatterers, whose limit is under 5 µΩ·cm, gave 0.8 to 2.3 times, and 34 that were run with spin 0.2 to 1.9. In semimetals and other hosts with few carriers, 46 gave 0.1 to 3.3 times. That leaves out the cases that we call unresolved and ten whose guests lay in another place, and no larger amount was compared. The functionals share these errors, so their spread is no bound on them.", "lab check": "This method narrowly passed its lab check on crystals. r²SCAN (or PBEsol, for three with moments) was off by a factor of 1.32 on average, where our limit for passing is 1.35, against the measured residual resistivities of 21 crystals with 2 to 26% of vacancies or solutes. It gave 0.6 to 1.3 times the measured value, but 3.5 times for one nitride whose perfect crystal is unstable. It put in the right order all ten pairs that differ only in amount, and whose measured values differ by over 20%. None had interstitials or exchanged atoms, and none was of NiAl, TiN, Ru, Mo, Rh or Ir.", "doubts": ["Some of these results are doubtful; see the notes after them."], "results": {"r²SCAN": {"the residual resistivity, in µΩ·cm": 8.4, "the same from each cell alone, µΩ·cm": [7.5, 8.2, 9.6], "the same from η of 0.2 to 0.6 eV, µΩ·cm": 11.4, "the same for the perfect crystal, which should give zero, µΩ·cm": 0.2, "states at the Fermi level, per eV and atom": 0.28, "the perfect crystal's states there": 0.29}, "PBEsol": {"the residual resistivity, in µΩ·cm": 8.4, "the same from each cell alone, µΩ·cm": [7.2, 8.1, 9.9], "the same from η of 0.2 to 0.6 eV, µΩ·cm": 11.5, "the same for the perfect crystal, which should give zero, µΩ·cm": 0.3, "states at the Fermi level, per eV and atom": 0.31, "the perfect crystal's states there": 0.31}, "LDA": {"the residual resistivity, in µΩ·cm": 8.3, "the same from each cell alone, µΩ·cm": [7.2, 8.0, 9.8], "the same from η of 0.2 to 0.6 eV, µΩ·cm": 11.4, "the same for the perfect crystal, which should give zero, µΩ·cm": 0.3, "states at the Fermi level, per eV and atom": 0.31, "the perfect crystal's states there": 0.31}}, "the methods' range, as % of their mean": 1, "the resistivity over the number of defects for each 100 of all the sites, µΩ·cm": {"r²SCAN": 0.7, "PBEsol": 0.7, "LDA": 0.69}, "each element's rough share of the states at the Fermi level within the atoms' spheres, in r²SCAN, %": {"Sc": 34, "Al": 32, "Hf": 33}, "the relaxed cells, in PBEsol": {"density, g/cm³": 4.71, "the perfect crystal's density, g/cm³": 3.09, "swelling over the perfect crystal with as many sites, % by volume (unsure by 0.5 points or more)": -1.0, "the largest principal strain of any cell against the perfect crystal, at equal volumes, % (unsure by up to 2 points)": 0.2, "rms move of the atoms from their sites, Å": 0.01, "shortest and typical distance from an atom of the first element to the nearest of the second, Å": {"Hf–Hf": [4.05, 4.06], "Hf–Sc": [4.04, 4.06], "Hf–Al": [2.86, 2.87], "Sc–Sc": [4.05, 4.06], "Sc–Al": [2.86, 2.87], "Al–Al": [2.86, 2.87]}}, "the first cell": {"vectors, Å": [[0.001, 8.128, -12.192], [-0.001, 12.194, 8.129], [16.23, -0.001, -0.001]], "atoms, Å": [["Al", 16.23, 10.16, -10.16], ["Al", 2.03, 8.12, -10.15], ["Al", 2.03, 2.03, 0.01], ["Al", 16.23, 6.1, -2.03], ["Al", 2.03, 4.07, -2.03], ["Al", 2.03, 6.1, -4.07], ["Al", 16.22, 6.1, 2.03], ["Al", 2.03, 4.07, 2.04], ["Al", 2.03, 6.1, 0.0], ["Al", 16.23, 10.16, -6.1], ["Al", 2.03, 8.13, -6.1], ["Al", 2.03, 10.17, -8.12], ["Al", 16.23, 10.16, -2.03], ["Al", 2.03, 8.14, -2.03], ["Al", 2.03, 10.16, -4.06], ["Al", 16.23, 10.16, 2.03], ["Al", 2.03, 8.13, 2.04], ["Al", 2.03, 10.16, 0.0], ["Al", 16.23, 10.16, 6.1], ["Al", 2.03, 16.26, -6.1], ["Al", 2.03, 10.16, 4.06], ["Al", 16.22, 14.22, -6.09], ["Al", 2.03, 12.19, -6.1], ["Al", 2.03, 14.22, -8.13], ["Al", 16.23, 14.22, -2.04], ["Al", 2.03, 12.19, -2.03], ["Al", 2.03, 14.22, -4.06], ["Al", 16.23, 14.22, 2.04], ["Al", 2.03, 12.19, 2.03], ["Al", 2.03, 14.22, 0.0], ["Al", 16.23, 2.03, -2.03], ["Al", 2.03, 12.19, 6.1], ["Al", 2.03, 14.22, 4.06], ["Al", 16.23, 18.29, -2.03], ["Al", 2.03, 16.25, -2.03], ["Al", 2.03, 18.29, -4.06], ["Al", 0.0, 6.09, -6.1], ["Al", 2.03, 16.26, 2.03], ["Al", 2.03, 6.09, -8.13], ["Al", 4.07, 10.16, -10.16], ["Al", 6.09, 8.13, -10.16], ["Al", 6.09, 2.03, 0.0], ["Al", 4.06, 6.1, -2.03], ["Al", 6.09, 4.06, -2.03], ["Al", 6.09, 6.09, -4.07], ["Al", 4.06, 6.1, 2.03], ["Al", 6.09, 4.06, 2.03], ["Al", 6.09, 6.1, 0.0], ["Al", 4.06, 10.16, -6.1], ["Al", 6.09, 8.13, -6.1], ["Al", 6.09, 10.17, -8.13], ["Al", 4.06, 10.16, -2.03], ["Al", 6.09, 8.13, -2.03], ["Al", 6.09, 10.17, -4.07], ["Al", 4.06, 10.16, 2.03], ["Al", 6.09, 8.13, 2.03], ["Al", 6.09, 10.16, 0.0], ["Al", 4.06, 10.16, 6.1], ["Al", 6.09, 16.26, -6.09], ["Al", 6.09, 10.16, 4.07], ["Al", 4.06, 14.22, -6.1], ["Al", 6.09, 12.2, -6.1], ["Al", 6.09, 14.23, -8.13], ["Al", 4.06, 14.23, -2.03], ["Al", 6.09, 12.19, -2.03], ["Al", 6.09, 14.22, -4.07], ["Al", 4.06, 14.22, 2.04], ["Al", 6.09, 12.19, 2.03], ["Al", 6.09, 14.22, 0.0], ["Al", 4.07, 2.03, -2.03], ["Al", 6.09, 12.19, 6.1], ["Al", 6.09, 14.23, 4.07], ["Al", 4.06, 18.29, -2.03], ["Al", 6.09, 16.26, -2.03], ["Al", 6.09, 18.29, -4.06], ["Al", 4.06, 6.09, -6.1], ["Al", 6.09, 16.26, 2.03], ["Al", 6.09, 6.09, -8.13], ["Al", 8.12, 10.16, -10.16], ["Al", 10.14, 8.13, -10.16], ["Al", 10.15, 2.03, 0.0], ["Al", 8.11, 6.1, -2.03], ["Al", 10.15, 4.06, -2.03], ["Al", 10.14, 6.1, -4.07], ["Al", 8.12, 6.1, 2.03], ["Al", 10.14, 4.07, 2.03], ["Al", 10.14, 6.1, 0.01], ["Al", 8.12, 10.16, -6.1], ["Al", 10.14, 8.13, -6.1], ["Al", 10.15, 10.16, -8.13], ["Al", 8.12, 10.16, -2.03], ["Al", 10.14, 8.13, -2.03], ["Al", 10.14, 10.16, -4.07], ["Al", 8.12, 10.16, 2.03], ["Al", 10.14, 8.13, 2.03], ["Al", 10.15, 10.16, 0.0], ["Al", 8.12, 10.16, 6.1], ["Al", 10.14, 16.25, -6.09], ["Al", 10.14, 10.16, 4.07], ["Al", 8.12, 14.22, -6.1], ["Al", 10.14, 12.2, -6.1], ["Al", 10.14, 14.23, -8.12], ["Al", 8.12, 14.22, -2.03], ["Al", 10.14, 12.2, -2.03], ["Al", 10.14, 14.23, -4.07], ["Al", 8.12, 14.23, 2.03], ["Al", 10.15, 12.19, 2.03], ["Al", 10.14, 14.23, 0.0], ["Al", 8.12, 2.03, -2.03], ["Al", 10.14, 12.19, 6.1], ["Al", 10.14, 14.22, 4.07], ["Al", 8.11, 18.29, -2.03], ["Al", 10.14, 16.25, -2.03], ["Al", 10.14, 18.29, -4.07], ["Al", 8.11, 6.09, -6.1], ["Al", 10.14, 16.25, 2.03], ["Al", 10.14, 6.09, -8.13], ["Al", 12.16, 10.16, -10.16], ["Al", 14.2, 8.13, -10.16], ["Al", 14.2, 2.03, 0.01], ["Al", 12.17, 6.1, -2.03], ["Al", 14.2, 4.07, -2.03], ["Al", 14.2, 6.1, -4.06], ["Al", 12.17, 6.1, 2.03], ["Al", 14.19, 4.07, 2.03], ["Al", 14.2, 6.1, 0.01], ["Al", 12.17, 10.16, -6.1], ["Al", 14.2, 8.13, -6.1], ["Al", 14.2, 10.16, -8.13], ["Al", 12.17, 10.16, -2.04], ["Al", 14.2, 8.14, -2.03], ["Al", 14.2, 10.16, -4.06], ["Al", 12.17, 10.16, 2.03], ["Al", 14.2, 8.13, 2.03], ["Al", 14.2, 10.16, 0.0], ["Al", 12.16, 10.16, 6.1], ["Al", 14.2, 16.25, -6.1], ["Al", 14.19, 10.16, 4.06], ["Al", 12.17, 14.22, -6.09], ["Al", 14.2, 12.2, -6.1], ["Al", 14.2, 6.1, 4.06], ["Al", 12.17, 14.22, -2.04], ["Al", 14.2, 12.2, -2.04], ["Al", 14.2, 14.22, -4.06], ["Al", 12.17, 14.22, 2.03], ["Al", 14.19, 12.19, 2.03], ["Al", 14.2, 14.22, -0.01], ["Al", 12.16, 2.03, -2.03], ["Al", 14.2, 12.19, 6.1], ["Al", 14.2, 14.22, 4.06], ["Al", 12.17, 18.29, -2.03], ["Al", 14.2, 16.25, -2.03], ["Al", 14.2, 18.29, -4.06], ["Al", 12.17, 6.09, -6.1], ["Al", 14.2, 16.25, 2.03], ["Al", 14.2, 6.09, -8.13], ["Sc", 16.23, 20.32, -4.05], ["Sc", 16.23, 4.06, -4.07], ["Sc", 16.23, 4.07, 0.01], ["Sc", 16.23, 8.13, -8.13], ["Sc", 16.23, 8.13, -4.07], ["Sc", 16.22, 8.13, 4.06], ["Sc", 0.0, 12.2, -4.06], ["Sc", 16.23, 12.19, 4.06], ["Sc", 16.23, 16.25, -4.06], ["Sc", 4.07, 20.32, -4.06], ["Sc", 4.06, 4.06, -4.07], ["Sc", 4.06, 4.07, 0.01], ["Sc", 4.07, 8.13, 0.0], ["Sc", 4.07, 12.19, -8.13], ["Sc", 4.06, 12.19, -4.07], ["Sc", 4.06, 12.19, 4.07], ["Sc", 4.07, 16.26, 0.0], ["Sc", 8.12, 8.13, -4.06], ["Sc", 8.12, 8.13, 0.0], ["Sc", 8.12, 16.25, -4.06], ["Sc", 8.11, 16.25, -0.01], ["Sc", 12.16, 8.13, -12.19], ["Sc", 12.17, 4.06, -4.07], ["Sc", 12.17, 8.13, -8.13], ["Sc", 12.17, 8.13, -4.07], ["Sc", 12.16, 8.13, 0.0], ["Sc", 12.17, 12.2, 4.07], ["Hf", 16.23, 8.13, 0.0], ["Hf", 16.23, 12.2, -8.13], ["Hf", 16.23, 12.19, 0.0], ["Hf", 0.0, 16.25, 0.0], ["Hf", 4.06, 8.13, -8.13], ["Hf", 4.06, 8.13, -4.06], ["Hf", 4.06, 8.13, 4.06], ["Hf", 4.06, 12.19, 0.0], ["Hf", 4.07, 16.26, -4.06], ["Hf", 8.12, 20.32, -4.06], ["Hf", 8.12, 4.06, -4.07], ["Hf", 8.11, 4.07, 0.0], ["Hf", 8.12, 8.13, -8.13], ["Hf", 8.12, 8.13, 4.06], ["Hf", 8.12, 12.19, -8.12], ["Hf", 8.12, 12.2, -4.07], ["Hf", 8.12, 12.19, 0.0], ["Hf", 8.12, 12.19, 4.07], ["Hf", 12.17, 4.07, 0.0], ["Hf", 12.17, 8.13, 4.06], ["Hf", 12.17, 12.2, -8.13], ["Hf", 12.17, 12.2, -4.07], ["Hf", 12.17, 12.19, 0.0], ["Hf", 12.17, 16.25, -4.06], ["Hf", 12.16, 16.25, 0.0]]}, "notes_on_the_results": {"doubts": ["In r²SCAN, PBEsol and LDA a higher range of η moves the value by over 20%."]}, "run_times": ["relaxations with the learned potential PET-MAD, and not DFT, 4 runs (208 atoms): 21 to 47 s each on 4 vCPUs (AMD EPYC, Intel Xeon).", "PBEsol relaxation, in VASP, 4 runs (208 atoms): 578 to 1,484 s each on 32 vCPUs (AMD EPYC).", "r²SCAN single point with optical matrix elements, in VASP, 6 runs (208 atoms): 1,644 to 3,231 s each on 32 vCPUs (AMD EPYC, Intel Xeon).", "PBEsol single point with optical matrix elements, in VASP, 6 runs (208 atoms): 1,026 to 2,098 s each on 32 vCPUs (AMD EPYC, Intel Xeon).", "LDA single point with optical matrix elements, in VASP, 6 runs (208 atoms): 1,304 to 1,865 s each on 32 vCPUs (AMD EPYC, Intel Xeon)."]}